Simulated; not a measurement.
{"formula": "Ti2PdCu3Al2", "space_group": "P-4m2", "property": "electric field gradients and quadrupole couplings", "method": {"name": "r²SCAN", "program": "our DFT code", "known_error": "In our tests on 74 crystals, 83 quadrupole couplings of various elements lay typically 10% from the measured ones, and within 25% four times in five, though small ones can be far off."}, "notes": ["The gradients are for atoms at rest. Vzz is the tensor's principal value of largest size. A coupling is the size of eQVzz/h, for the isotope's tabulated quadrupole moment Q (Stone, IAEA, INDC(NDS)-0833, 2021). A site's number counts its element's sites in the structure's order.", "The gradient at Pd is what is left of large parts that cancel. In our repeats of gradients over 0.3 × 10²¹ V/m² that passed our other checks, our DFT code's and VASP's sizes differed by over a quarter at 3 of 36 sites of Pd and 12 of 55 of Pt."], "caution": "Some of these results are doubtful; see the notes after them.", "values": {"sites": {"Ti": {"Vzz_1e21_V_per_m2": -1.02, "asymmetry": 0.9, "isotope": "49Ti", "quadrupole_coupling_size_MHz": 6.09, "highest_NQR_line_MHz": 1.19}, "Pd": {"Vzz_1e21_V_per_m2": -0.87, "asymmetry": 0.0, "isotope": "105Pd", "quadrupole_coupling_size_MHz": 13.8, "highest_NQR_line_MHz": 4.15}, "Cu1": {"Vzz_1e21_V_per_m2": 0.31, "asymmetry": 0.0, "Vzz_axis": "along c", "isotope": "63Cu", "quadrupole_coupling_size_MHz": 1.64, "highest_NQR_line_MHz": 0.82}, "Cu2": {"Vzz_1e21_V_per_m2": 0.15, "asymmetry": 0.0, "Vzz_axis": "along c", "isotope": "63Cu", "quadrupole_coupling_size_MHz": 0.807, "highest_NQR_line_MHz": 0.403}, "Cu3": {"Vzz_1e21_V_per_m2": -0.24, "asymmetry": 0.0, "Vzz_axis": "along c", "isotope": "63Cu", "quadrupole_coupling_size_MHz": 1.26, "highest_NQR_line_MHz": 0.63}, "Al": {"Vzz_1e21_V_per_m2": -0.4, "asymmetry": 0.76, "isotope": "27Al", "quadrupole_coupling_size_MHz": 1.42, "highest_NQR_line_MHz": 0.39}}}, "structure": {"cell": {"a": 4.268, "c": 6.064}, "sites": [["Ti", "2g", 0, 0.5, 0.2577], ["Pd", "1a", 0, 0, 0], ["Cu", "1b", 0.5, 0.5, 0], ["Cu", "1c", 0.5, 0.5, 0.5], ["Cu", "1d", 0, 0, 0.5], ["Al", "2g", 0, 0.5, 0.7454]], "relaxed_in": "r²SCAN", "starting_structure": "a calculated one from the Open Quantum Materials Database"}, "ground_state": {"method": "r²SCAN", "program": "our DFT code", "energy_above_hull_meV_per_atom": 0, "magnetic_order": "none"}, "notes_on_the_results": {"notes": ["At Cu1, a coarser mesh of k-points changes the gradient by 6%.", "At Cu2, a coarser mesh of k-points changes the gradient by 12%.", "At Cu3, a coarser mesh of k-points changes the gradient by 10%.", "By Löwdin's projections, Cu1's d orbitals hold 9.70 electrons, and dxy + dx²−y² − (dxz + dyz)/2 − dz² is +0.01, with z along the axis of Vzz; Cu2's d orbitals hold 9.67 electrons, and dxy + dx²−y² − (dxz + dyz)/2 − dz² is −0.01, with z along the axis of Vzz; Cu3's d orbitals hold 9.69 electrons, and dxy + dx²−y² − (dxz + dyz)/2 − dz² is −0.01, with z along the axis of Vzz. These counts move charge from anions to cations, so they compare only between sites with like neighbours, and to about 0.03 electron. A positive imbalance makes Vzz more positive, but uneven p orbitals, which aren't counted, often outweigh it.", "At Ti, Pd and Al, a coarser mesh of k-points may change the gradient by up to a quarter, or by 0.04 × 10²¹ V/m² where it is small.", "Where the asymmetry is near 1, Vzz's sign and axis say little."]}, "run_times": {"this_property": ["Our DFT code, r²SCAN single point with electric field gradients (8 atoms, 3,528 k-points): 28 s on 16 vCPUs (AMD EPYC).", "Our DFT code, r²SCAN single point with electric field gradients (8 atoms, 1,694 k-points): 29 s on 4 vCPUs (AMD EPYC).", "Our DFT code, r²SCAN single point (8 atoms, 768 k-points): 29 s on 4 vCPUs (AMD EPYC).", "Together these used 11 vCPU-minutes."]}}